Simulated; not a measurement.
{"formula": "Tl2Ac2HfS6", "space_group": "C2/m", "property": "spin–orbit splittings at the band edges", "method": {"name": "r²SCAN with spin–orbit coupling", "program": "dft", "known_error": "In our tests on 11 semiconductors with no atom heavier than tellurium, r²SCAN's split-off energies were typically 5% under the measured ones (in Carrier and Wei, arXiv:cond-mat/0403409), while its gaps are usually too narrow, and its spin splittings have had only one test against measurement (Sakano et al., arXiv:1205.3005)."}, "notes": ["The bands, and so the gap, were made self-consistent with spin–orbit coupling, with no atom moved.", "The crystal has an inversion, which with time reversal keeps every level twofold, so no band's spins are split.", "Coordinates of k are in the reciprocal axes of the conventional cell.", "The remaining notes are on the crystal's structure and ground state.", "The gap in r²SCAN+rVV10 is typically 20 to 30% too narrow, by our tests."], "values": {"r²SCAN_gap_without_the_coupling_eV": 1.94, "r²SCAN_gap_with_the_coupling_eV": 1.89, "valence_top_at": "zone-boundary point k = (0, 0, 0.5)", "conduction_bottom_at": "near k = (0.67, 0.01, −0.37)", "valence_spin_splitting_meV": 0, "valence_spin_splitting_coefficient_α_eV_Å": 0, "conduction_spin_splitting_meV": 0, "conduction_spin_splitting_coefficient_α_eV_Å": 0}, "structure": {"cell": {"a": 7.332, "b": 12.443, "c": 7.643, "beta": 108.4}, "sites": [["Tl", "4g", 0, 0.1687, 0], ["Ac", "4h", 0, 0.3344, 0.5], ["Hf", "2c", 0, 0, 0.5], ["S", "4i", 0.2172, 0, 0.2909], ["S", "8j", 0.2146, 0.147, 0.7001]], "relaxed_in": "r²SCAN+rVV10", "starting_structure": "a calculated one from the Alexandria database"}, "ground_state": {"method": "r²SCAN+rVV10", "program": "dft", "energy_above_hull_meV_per_atom": 114, "magnetic_order": "none"}, "notes_on_the_results": {"notes": ["Without the coupling, neither edge is a threefold level that lies clear of the other bands, so no split-off energy is given."]}, "run_times": {"this_property": ["r²SCAN single point, 2 runs (11 atoms): 18 s (30 k-points) and 44 s (5×5×5 k-mesh) on 4 vCPUs (Intel Xeon).", "r²SCAN single point with band energies, 2 runs (11 atoms, 30 k-points): 16 s (bands at 58 k-points) and 19 s (bands at 77 k-points) on 16 vCPUs (Intel Xeon).", "r²SCAN single point with band energies (11 atoms, 30 k-points, bands at 10 k-points): 23 s on 4 vCPUs (Intel Xeon).", "r²SCAN+SOC single point with band energies (11 atoms, 30 k-points, with a search for the band edges over many further k-points): 4.6 min on 16 vCPUs (AMD EPYC).", "Together these used 88 vCPU-minutes."]}}